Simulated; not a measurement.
{"formula": "Hf2Pd2InSb", "space_group": "I-42d", "property": "electric field gradients and quadrupole couplings", "method": {"name": "r²SCAN", "program": "dft", "known_error": "In our tests on 74 crystals, 83 quadrupole couplings of various elements lay typically 10% from the measured ones, and within 25% four times in five, though small ones can be far off."}, "notes": ["The gradients are for atoms at rest. Vzz is the tensor's principal value of largest size. A coupling is the size of eQVzz/h, for the isotope's tabulated quadrupole moment Q (Stone, IAEA, INDC(NDS)-0833, 2021).", "Spin–orbit coupling is left out, which can move the gradients at and beside Hf, In and Sb. In our tests it moved some heavy elements' by next to nothing, and Bi's in Bi₂Se₃ by over half.", "The remaining notes are on the crystal's structure and ground state.", "In an intermetallic compound, boride, carbide or silicide of a transition metal, the gap in r²SCAN can be too wide as well as too narrow."], "caution": "Some of these results are doubtful; see the notes after them.", "values": {"sites": {"Hf": {"Vzz_1e21_V_per_m2": -7.36, "asymmetry": 0.92, "isotope": "177Hf", "quadrupole_coupling_size_MHz": 600, "highest_NQR_line_MHz": 117}, "Pd": {"Vzz_1e21_V_per_m2": null}, "In": {"Vzz_1e21_V_per_m2": -1.19, "asymmetry": 0.0, "isotope": "115In", "quadrupole_coupling_size_MHz": 22.3, "highest_NQR_line_MHz": 3.72}, "Sb": {"Vzz_1e21_V_per_m2": 2.48, "asymmetry": 0.0, "Vzz_axis": "along c", "isotope": "121Sb", "quadrupole_coupling_size_MHz": 32.6, "highest_NQR_line_MHz": 9.78}}}, "structure": {"cell": {"a": 6.318, "c": 12.691}, "sites": [["Hf", "8c", 0, 0, 0.2449], ["Pd", "8d", 0.2566, 0.25, 0.125], ["In", "4a", 0, 0, 0], ["Sb", "4b", 0, 0, 0.5]], "relaxed_in": "r²SCAN", "starting_structure": "a calculated one from the Open Quantum Materials Database"}, "ground_state": {"method": "r²SCAN", "program": "dft", "energy_above_hull_meV_per_atom": 0, "magnetic_order": "none"}, "notes_on_the_results": {"notes": ["In 10²¹ V/m², Vzz comes out as −5.17 (asymmetry 0.90) at Pd. That isn't given as a value, since it's what is left of large parts that cancel, on which our codes have disagreed.", "By Löwdin's projections, Sb's p orbital along the axis of Vzz holds 1.23 electrons, and the two across it 1.24 each on average. These counts move charge from anions to cations, so they compare only between sites with like neighbours, and to about 0.03 electron. In our tests an imbalance of under 0.2 electron followed the gradient poorly.", "Where the asymmetry is near 1, Vzz's sign and axis say little."]}, "run_times": {"this_property": ["r²SCAN single point with electric field gradients (12 atoms, 147 k-points): 48 s on 4 vCPUs (AMD EPYC).", "r²SCAN single point (12 atoms, 147 k-points): 68 s on 4 vCPUs (AMD EPYC).", "Together these used 7.7 vCPU-minutes."]}}